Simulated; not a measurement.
{"formula": "Nd3RuO7", "space_group": "Amm2", "property": "magnetic ground state among collinear orders", "method": {"name": "r²SCAN", "program": "our DFT code", "known_error": "On insulators without a U in our tests, it told rightly whether a magnet has a net moment or is an antiferromagnet in 124 of 135, missed measured ordered moments by 0.4 μB on average, and gave an order to 9 of 22 that really have none. Its competing phases and elements may have used one too. Put on one zero, their energies agreed within 0.13 meV per atom in nine of ten, but about one magnetic run in fifty ended in another state."}, "notes": ["The moments are spins alone, and a site's is that within a sphere whose radius is about 0.4 of its atom's shortest bond. That holds only a third to three quarters of a 4d or 5d ion's spin.", "A label such as O2 counts that element's sites, in the structure's order.", "Nd is calculated as trivalent, with its 4f electrons held in the core, so their moment and levels are left out. Its PAW file is pslibrary's, regenerated with an added f projector that was set by agreement with VASP."], "caution": "Some of these results are doubtful; see the notes after them.", "values": {"magnetic_order_without_4f_moments": "antiferromagnetic", "kind_of_order_is_decided_in_this_method": true, "net_moment_without_4f_moments_μB_per_formula_unit": 0.0, "site_moments_without_4f_moments_μB": {"Ru": [1.52, -1.52], "O2": [0.1, -0.1], "O5": [0.11, -0.11], "O6": [0.19, -0.19]}, "list_of_orders": [{"order": "spins opposed in none of the Ru–Ru pairs at 3.77 Å and half at 6.61 Å", "energy_meV_per_magnetic_atom": -3.7}, {"order": "spins opposed in none of the Ru–Ru pairs at 3.77 Å and all at 6.61 Å", "energy_meV_per_magnetic_atom": -2.5}, {"order": "the ground state's order (spins opposed in half of the Ru–Ru pairs at 3.77 Å and half at 6.61 Å)", "energy_meV_per_magnetic_atom": -2.1}, {"order": "spins opposed in all of the Ru–Ru pairs at 3.77 Å and half at 6.61 Å", "energy_meV_per_magnetic_atom": -1.4}, {"order": "parallel spins", "energy_meV_per_magnetic_atom": 0}]}, "structure": {"cell": {"a": 7.514, "b": 10.922, "c": 7.504}, "sites": [["Nd", "4c", 0.2475, 0, 0], ["Nd", "4d", 0, 0.2184, 0.3386], ["Nd", "4e", 0.5, 0.2252, 0.7234], ["Ru", "4c", 0.2515, 0, 0.5347], ["O", "2a", 0, 0, 0.4583], ["O", "2b", 0.5, 0, 0.6216], ["O", "4d", 0, 0.1331, 0.0582], ["O", "4e", 0.5, 0.1308, 0.0027], ["O", "8f", 0.2111, 0.1248, 0.7229], ["O", "8f", 0.2934, 0.127, 0.3628]], "relaxed_in": "r²SCAN", "starting_structure": "a calculated one from the Materials Project"}, "ground_state": {"method": "r²SCAN", "program": "our DFT code", "energy_above_hull_meV_per_atom": 0}, "notes_on_the_results": {"notes": ["By their coarse meshes of k-points, the list's energies can be several meV off.", "The crystal's relaxation began in space group Cmcm with 22 atoms in the primitive cell, and didn't keep that symmetry.", "Spins are parallel out to 3.73 Å, and opposed in all of the Ru–Ru pairs at 3.78 Å. The spins form (111) layers 2.4 Å apart, two up and two down. The pairs that O bridges at over 140° are Ru–O–Ru at 3.73 Å (141°), all parallel; and Ru–O–Ru at 3.78 Å (146°), all opposed.", "This is the lowest state found from ten collinear starts. The list's distances and energies, per Ru, are from rougher runs with fewer k-points, on the structure to which parallel spins first relaxed. With the two compared states relaxed and with the full k-points, this state lies 5.9 meV per Ru below parallel spins. The order that is lowest in the list ends 12.6 meV per Ru above this one. It seems to lack the change of structure that this one has. So that difference may be no coupling of the spins, and the pattern of the opposed spins is in doubt. The list leaves out further states, from −0.4 up.", "Parallel spins gain 10.3 meV per Ru by a distortion that changes the crystal's symmetry, to which an opposed order led, and the comparison allows for that.", "Without a U, the gap in r²SCAN of a compound with moments on an open d shell can be several times too narrow.", "The ground state leaves out spin–orbit coupling, which is strong on Ru, and can change or remove the moments, and with them the order and any gap."]}}